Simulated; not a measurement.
{"formula": "SiAs2", "space_group": "Pbam", "property": "point defect", "of": {"defect": "Si vacancy", "site": ["Si", "4h", 0.1897, 0.7641, 0.5]}, "method": {"name": "r²SCAN+rVV10 supercell at one k-point, searched from several starting structures in PBEsol, corrected for its size, and set against HSE06's band edges", "program": "VASP 6.6.1, with our DFT code for the band edges and the permittivity, and pydefect 0.10.1 for the correction", "known_error": "This sort of defect wasn't checked systematically, but donors' levels deeper than 0.1 eV were 0.4 eV from measured ones on average, and anion vacancies' 0.6 eV; formation energies were 0.5 eV off for Schottky and Frenkel pairs, nearly all in halides, and a like calculation of neutral oxygen vacancies was 0.8 eV off."}, "notes": ["Charges from +2 to −2 were calculated, in a supercell of 72 atoms whose images lie 10.2 Å apart. There, at one mean-value k-point, away from Γ, VASP relaxed 18 defect structures with PBEsol, and then, with r²SCAN+rVV10, the best at each charge that the defect held. A relaxation stops, often at its first step in the second functional, once it is predicted to gain under 4 meV more in the first or 8 meV in the second, and that gain is counted. One that runs out of steps may have up to 50 meV left. The size correction (after Kumagai and Oba) uses a static permittivity of 9.1 to 12.5 by axis. Of two sites it is on the one that is lowest at a charge of 0, by 0.28 eV in PBEsol. Its other charges were started only there, and on another site its levels may differ.", "Only the nearest neighbours are listed, so longer bonds may be left out.", "The remaining notes are on the crystal's structure and ground state.", "The gap in r²SCAN+rVV10 is typically 20 to 30% too narrow, by our tests."], "caution": "Some of these results are doubtful; see the notes after them.", "values": {"host_band_gap_eV": 1.5, "stable_charges": [0, -1, -2], "further_charges_may_be_stable": true, "transition_levels": [{"charges": "0/-1", "above_valence_band_eV": 0.3, "below_conduction_band_eV": 1.2}, {"charges": "-1/-2", "above_valence_band_eV": 0.96, "below_conduction_band_eV": 0.54}], "formation_energy_with_fermi_level_at_valence_band_top_eV": {"0": 2.52, "-1": 2.82, "-2": 3.78}, "formation_energy_with_fermi_level_in_mid_gap_eV": 2.07, "growth_for_these_energies": {"favours_the_defect": "most", "chemical_potentials_from_elements_at_0_K_eV": {"Si": -0.31}, "in_equilibrium_with": ["elemental As"]}, "opposite_growth": {"chemical_potentials_from_elements_at_0_K_eV": {"Si": -0.14}, "in_equilibrium_with": ["solid SiAs (structure by analogy)"], "adds_to_formation_energy_eV": 0.17}, "unpaired_electrons": {"0": 0, "-1": 1, "-2": 0}, "capture_of_a_carrier": {"charge_before": -2, "captures": "hole", "zero_phonon_line_eV": 0.96, "relaxation_energy_eV": 0.1, "mean_phonon_energy_meV": 29, "huang_rhys_factor": 3.5, "classical_barrier_to_nonradiative_capture_eV": 1.87, "emission_peak_if_radiative_eV": 0.86, "emission_width_at_300_K_eV": 0.18}}, "structure": {"cell": {"a": 10.171, "b": 15.047, "c": 3.65}, "sites": [["Si", "4g", 0.0918, 0.1462, 0], ["Si", "4h", 0.1897, 0.7641, 0.5], ["As", "4g", 0.1671, 0.2942, 0], ["As", "4g", 0.2277, 0.5449, 0], ["As", "4h", 0.0472, 0.8896, 0.5], ["As", "4h", 0.0983, 0.6141, 0.5]], "relaxed_in": "r²SCAN+rVV10", "starting_structure": "a calculated one from the Materials Project"}, "ground_state": {"method": "r²SCAN+rVV10", "program": "our DFT code", "energy_above_hull_meV_per_atom": 0, "magnetic_order": "none"}, "notes_on_the_results": {"notes": ["Aligned by the mean electrostatic potential, HSE06's valence-band top lies 0.16 eV below r²SCAN+rVV10's, and its conduction-band bottom 0.19 eV above r²SCAN+rVV10's, whose gap is 1.15 eV with the supercell's settings. Unless it is said below, a deep level stays put while those edges move, so its depth changes by that edge's shift.", "No positive state was found to be stable in the gap (though the crossing (+2/0) lies only 0.26 eV inside the valence band).", "At a charge of 0, one As atom nearby moves 1.7 Å towards the site, and then has 2 Si at 2.53 to 2.74 Å and 3 As at 2.58 to 3.05 Å. At a charge of −1, with one unpaired electron and 41% of the atoms' spin on one As, its 4 nearest As (at first 2.38 to 2.44 Å away) move by up to 0.3 Å outwards and 0.8 Å inwards. At a charge of −2, its 4 nearest As (at first 2.38 to 2.44 Å away) move by up to 0.3 Å outwards and 0.8 Å inwards.", "At a charge of +2 it or the atoms near it can rearrange, but the best such structure that was found misses being stable by 0.51 eV where it comes nearest: one As atom nearby moves 1.4 Å towards the site, and then has 4 As at 2.51 to 2.69 Å, while 2 other As atoms move 0.8 to 0.9 Å.", "At a charge of −2 the defect can capture a hole from the valence-band top, which frees 0.96 eV. The atoms then move, by 2.3 amu^½ Å in mass-weighted distance, and give 0.10 eV to phonons, so the emission peaks at 0.86 eV. By the forces that set off that motion, the phonons' mean energy is 29 meV, and so the Huang–Rhys factor is 3.5. That makes the band 0.13 eV wide at half its height in the cold, and 0.18 eV at 300 K. The two states' parabolas cross 1.9 eV up, which is the classical barrier to capture without light. Any error in HSE06's gap passes into these energies. Stiff modes rule the phonons' mean energy, so the Huang–Rhys factor is a lower bound. In our tests in GaN, this method's emission peaks were 0.15 to 0.9 eV too low.", "These further numbers aren't settled. A state at a charge of +1 isn't counted, since a carrier is too loosely held for this method to be trusted on its energy. If it is counted, then by r²SCAN+rVV10's own states, at +2, +1, 0, −1 and −2, (+1/0) lies 0.06 eV above the valence-band top. A carrier in a wide orbital is counted from its band edge there, and moves with it from r²SCAN to HSE06. The energy of so spread a hole depends on the cell. At its one k-point, the perfect crystal's highest filled level lies 0.24 eV below the valence-band top.", "A separate search, for the crystal's doping limits or its neutral vacancies, which our DFT code relaxed from a learned potential's guesses, found this defect lower, with a formation energy at the valence-band top of 2.11 eV at a charge of +1 and 1.72 eV at 0, though perhaps on another site. So a stable charge or a level may be missing or wrong here.", "These numbers aren't settled, and are only for information. With the Fermi level at the valence-band top, the formation energy came out at 3.04 eV at a charge of +2."]}, "run_times": {"this_property": ["Our DFT code, r²SCAN single point (24 atoms, 20 k-points): 8 s on 16 vCPUs (AMD EPYC).", "Our DFT code, r²SCAN single point (24 atoms, 72 k-points): 31 s on 4 vCPUs (Intel Xeon 6975P-C).", "Our DFT code, r²SCAN single point with band energies, 4 runs (24 atoms): from 23 s (20 k-points, bands at 15 k-points) to 31 s (20 k-points, bands at 7 k-points) on 4 vCPUs, summing to 1.9 min.", "Our DFT code, HSE06 single point with band energies (24 atoms, 32 k-points, bands at 2 k-points): 4.0 min on 32 vCPUs (AMD EPYC).", "Our DFT code, r²SCAN DFPT Γ-point phonons, permittivity and Born charges with their ground state (24 atoms, 40 k-points, further k-points of its own for the field's response): 4.3 min on 16 vCPUs (AMD EPYC).", "pydefect, finite-size charge corrections, 19 runs: 2 to 3 s each on 4 vCPUs (AMD EPYC), summing to 52 s.", "Its runs, timed or not, include those on the perfect crystal, and any on an element, but not those behind its hull of competing phases."]}}